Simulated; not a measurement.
{"formula": "UCoSi2", "space_group": "Cmcm", "property": "electric field gradients and quadrupole couplings", "method": {"name": "r²SCAN", "program": "dft", "known_error": "In our tests on 74 crystals, none a known magnet or with a U, 83 quadrupole couplings lay typically 10% from the measured ones, but small ones can be far off, and in four salts with nearly degenerate d orbitals Fe's Mössbauer splittings were mostly 1.6 to 3 times too large."}, "notes": ["The gradients are for atoms at rest. Vzz is the tensor's principal value of largest size. A coupling is the size of eQVzz/h, for the isotope's tabulated quadrupole moment Q (Stone, IAEA, INDC(NDS)-0833, 2021). A site's number counts its element's sites in the structure's order.", "Spin–orbit coupling is left out, which can move the gradients at and beside U. In our tests it moved some heavy elements' by next to nothing, and Bi's in Bi₂Se₃ by over half.", "The gradients are those of the magnetic state, whose order, uneven filling of the orbitals or slight distortion can give a site a gradient or an asymmetry that the structure's symmetry forbids. Where it makes a site's atoms differ, the largest is given. An NQR line leaves out the hyperfine field of that order, which would split it.", "The remaining notes are on the crystal's structure and ground state.", "A partly filled 5f shell has several states in r²SCAN, and a calculation can end in one that is up to 0.1 eV per atom above the lowest, with another gap and another ranking of the magnetic orders. In our tests, r²SCAN's volumes for metals with moments on uranium ran from 4% too small to 7% too large.", "DFT can miss strong correlation in the 5f bands of uranium, so the real states at the Fermi level may be quite different.", "r²SCAN can give a metal moments that are too large, or that the real one lacks, and can choose the wrong order."], "caution": "Some of these results are doubtful; see the notes after them.", "structure": {"cell": {"a": 3.995, "b": 16.349, "c": 3.931}, "sites": [["U", "4c", 0, 0.1066, 0.25], ["Co", "4c", 0, 0.3218, 0.25], ["Si", "4c", 0, 0.4581, 0.25], ["Si", "4c", 0, 0.7505, 0.25]], "relaxed_in": "r²SCAN", "starting_structure": "a calculated one from the Alexandria database"}, "values": {"sites": {"U": {"Vzz_1e21_V_per_m2": null}, "Co": {"Vzz_1e21_V_per_m2": -0.6, "asymmetry": 0.98, "isotope": "59Co", "quadrupole_coupling_size_MHz": 6.12, "highest_NQR_line_MHz": 1.18}, "Si1": {"Vzz_1e21_V_per_m2": 2.45, "asymmetry": 0.31}, "Si2": {"Vzz_1e21_V_per_m2": -3.16, "asymmetry": 0.21}}}, "ground_state": {"method": "r²SCAN", "program": "dft", "energy_above_hull_meV_per_atom": 0, "magnetic_order": "antiferromagnetic"}, "notes_on_the_results": {"notes": ["In 10²¹ V/m², Vzz comes out as +16.7 (asymmetry 0.49) at U. That isn't given as a value, since the f shell may be partly filled, and this calculation can't be relied on for which of its orbitals are filled.", "By Löwdin's projections, Co's d orbitals hold 8.00 electrons, and dxy + dx²−y² − (dxz + dyz)/2 − dz² is 0.00, with z along the axis of Vzz. These counts move charge from anions to cations, so they compare only between sites with like neighbours, and to about 0.03 electron. A positive imbalance makes Vzz more positive, but uneven p orbitals, which aren't counted, often outweigh it.", "At Si1 and Si2, a coarser mesh of k-points may change the gradient by up to a quarter, or by 0.04 × 10²¹ V/m² where it is small.", "Where the asymmetry is near 1, Vzz's sign and axis say little.", "The remaining notes are on the crystal's structure and ground state.", "The ground state's moments on uranium are the spins alone, without the orbital moments that spin–orbit coupling brings. The real moments on uranium, and their order, may be quite different, and in many such metals they vanish."]}, "run_times": {"this_property": ["r²SCAN single point with electric field gradients, 2 runs (16 atoms, spin-polarised): 37 s (350 k-points) and 86 s (720 k-points) on 16 vCPUs (AMD EPYC).", "r²SCAN single point (16 atoms, 350 k-points, spin-polarised): 40 s on 16 vCPUs (AMD EPYC).", "Together these used 43 vCPU-minutes."]}}